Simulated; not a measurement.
{"molecule": "Co(allyl)", "what": "The cross section and rate for the ionisation of (allyl)cobalt by electrons, with its polarisability, in the gas", "formula": "C3H5Co", "ligands": {"allyl": "allyl"}, "about": "Each species is calculated as one molecule in vacuum, in its lowest form found. Molecules are chosen to fill series, and some have never been made.", "series": ["The ions of M(allyl), in the gas", "The ions of CoX, in the gas", "The ions of Co(allyl)(CO)ₙ, in the gas"], "method": {"structure": "The lowest form found of the neutral, a triplet, from starts that the learned potential OrbMol-v2 proposed. It was relaxed in ωB97X-D3(BJ), in PySCF.", "cross_section": "The binary-encounter-Bethe (BEB) model of Kim and Rudd (Phys. Rev. A 50, 3954), a formula with no fitted constant, on the binding and kinetic energies of Hartree–Fock orbitals from PySCF 2.15.1. Those are in def2-TZVP. The level with the largest share (95%) of the orbital that ωB97X-D3(BJ)'s ion lacks is moved to ωB97M-V's vertical ionisation energy, as is any that lies above that, and the others keep Hartree–Fock's energies, which are often too deep. The rates depend strongly on those levels, so they're rougher than the peak. It's the total over all the ions that a collision gives, but leaves out excitation followed by autoionisation. Orbitals of like energies are listed together. Atoms beyond Ne have that basis uncontracted, and SBKJC core potentials, after Huo and Kim (Chem. Phys. Lett. 319, 576). Ionisation from those cores is left out.", "on_G₀W₀'s_levels": "The same sum, on ωB97X-D3(BJ)'s orbitals in that basis, with their binding energies from PySCF's G₀W₀ (density-fitted, by analytic continuation), and with no level moved. Each estimates a band of the photoelectron spectrum, without spin–orbit coupling, though beyond about 20 eV a real band often breaks up into satellites. Levels that DFT puts deeper than 40 eV only keep DFT's energies, and are marked so. A level's make-up is Löwdin's, in the free atoms' orbitals. Each spin has levels of its own, which only roughly stand for the ion's multiplets.", "dipole_and_polarisability": "ωB97M-V without its VV10 term, in PySCF, with all electrons in x2c-TZVPPall and diffuse functions. The polarisability is the electronic part alone, from the dipole in small static fields."}, "checks_against_measurements": ["On 1 measured peak cross section of a transition metal's compound, BEB on Hartree–Fock's levels is off by 0.30 Å² (2.0%), but that is too few to judge. BEB on G₀W₀'s levels is off by 9.7%.", "The rates, and the cross sections away from the peak, aren't checked.", "On 23 measured first photoelectron bands of transition metals' compounds (mostly closed shells), G₀W₀ is off by a mean of 0.25 eV (2.6%) and at most 0.7 eV, which passes the limit of 5% that was set beforehand. Their deeper levels aren't checked.", "On 16 measured polarisabilities (of hydrides, halides, three metallocenes and OsO4), ωB97M-V is off by a mean of 0.31 Å³ (3.6%), which passes the limit of 6% that was set beforehand, as do its trends. It had no case like this one, so this counts as unchecked."], "doubts": ["Some of these results are doubtful; see the notes after them."], "vertical_ionisation_energy_eV": {"ωB97M-V": 6.72, "PBE0-D3(BJ)": 6.69, "r²SCAN-D4": 6.65, "B2GP-PLYP-D3(BJ)": 6.8, "CCSD(T)": 6.68}, "Hartree–Fock_orbitals_[binding_eV,kinetic_eV,electrons]": [[6.6, 38.1, 1, "moved to the ionisation energy"], [7.6, 31.6, 1], [9.2, 161.6, 1], [10.8, 192.5, 2], [11.3, 44.2, 1], [11.8, 30.9, 1], [12.2, 139.6, 1], [12.8, 184.6, 2], [13.1, 104.6, 1], [13.3, 125.5, 1], [13.6, 32.2, 2], [14.6, 150.2, 1], [14.7, 117.3, 1], [15.3, 33.3, 1], [15.5, 70.0, 1], [17.1, 31.7, 1], [17.2, 39.6, 1], [20.0, 33.5, 2], [24.1, 38.2, 2], [28.6, 39.7, 2], [74.5, 113.0, 3], [81.2, 114.6, 3], [118.0, 59.7, 1], [123.6, 60.2, 1], [304.8, 435.9, 6]], "BEB_cross_section_Å²": {"8 eV": 0.245, "10 eV": 0.821, "12 eV": 1.42, "15 eV": 2.62, "20 eV": 4.79, "30 eV": 7.91, "50 eV": 10.6, "70 eV": 11.2, "100 eV": 11.1, "200 eV": 9.3, "500 eV": 5.82, "1000 eV": 3.65}, "its_peak": {"eV": 79, "Å²": 11.3}, "BEB_rate_coefficient_for_Maxwellian_electrons_m³_per_s": {"kT = 2 eV": {"value": 9.1e-16, "with_the_methods'_highest_and_lowest_ionisation_energies": [8.8e-16, 9.4e-16]}, "kT = 3 eV": {"value": 4.5e-15, "with_the_methods'_highest_and_lowest_ionisation_energies": [4.5e-15, 4.6e-15]}, "kT = 5 eV": {"value": 2.1e-14, "with_the_methods'_highest_and_lowest_ionisation_energies": [2.1e-14, 2.1e-14]}, "kT = 10 eV": {"value": 8.7e-14, "with_the_methods'_highest_and_lowest_ionisation_energies": [8.6e-14, 8.7e-14]}}, "on_G₀W₀'s_levels": {"G₀W₀_levels_[binding_eV,kinetic_eV,electrons,make-up]": [[6.6, 58.1, 1, "80% C 2p"], [7.2, 165.5, 1, "82% Co 3d"], [7.6, 193.0, 2, "94% Co 3d"], [7.7, 52.6, 1, "79% C 2p"], [8.7, 183.3, 1, "86% Co 3d"], [8.9, 199.6, 2, "95% Co 3d"], [9.7, 191.3, 1, "88% Co 3d"], [9.9, 159.5, 1, "71% Co 3d, 25% C 2p"], [11.1, 30.0, 1, "76% C 2p"], [11.2, 35.4, 1, "71% C 2p"], [12.7, 32.7, 2, "64% C 2p, 30% H 1s"], [12.8, 48.8, 2, "56% C 2p, 27% H 1s"], [14.1, 33.9, 2, "68% C 2p, 24% H 1s"], [15.7, 31.6, 2, "62% C 2p, 26% H 1s"], [18.0, 33.6, 2, "36% C 2p, 34% H 1s"], [21.0, 39.0, 2, "48% C 2s, 25% C 2p"], [24.5, 40.4, 2, "66% C 2s"], [65.6, 113.2, 3, "100% Co 3p", "DFT's"], [68.4, 114.2, 3, "100% Co 3p", "DFT's"], [103.7, 59.6, 1, "99% Co 3s", "DFT's"], [106.3, 60.0, 1, "99% Co 3s", "DFT's"], [278.9, 435.5, 6, "99% C 1s", "DFT's"]], "BEB_cross_section_Å²": {"8 eV": 0.242, "10 eV": 0.93, "12 eV": 1.77, "15 eV": 3.38, "20 eV": 6.08, "30 eV": 9.83, "50 eV": 12.9, "70 eV": 13.6, "100 eV": 13.5, "200 eV": 11.2, "500 eV": 7.04, "1000 eV": 4.41}, "its_peak": {"eV": 78, "Å²": 13.7}, "BEB_rate_coefficient_for_Maxwellian_electrons_m³_per_s": {"kT = 2 eV": 1.1e-15, "kT = 3 eV": 5.6e-15, "kT = 5 eV": 2.6e-14, "kT = 10 eV": 1.1e-13}, "agreement": "Its first level, at 6.56 eV, is 2% below ωB97M-V's vertical ionisation energy without its spin–orbit shift. Its peak is 21% above that on Hartree–Fock's levels, and its rate at kT = 3 eV is 23% above theirs."}, "in_ωB97M-V": {"dipole_moment_D": 2.71, "mean_polarisability_Å³": 10.4}, "atoms_in_ωB97X-D3(BJ)_Å": "Co 0.000 0.000 0.000; C 0.426 0.180 -2.043; C -0.047 1.360 -1.409; C 0.571 1.993 -0.297; H 1.501 0.011 -2.108; H -0.149 -0.231 -2.864; H -1.061 1.681 -1.657; H 0.099 2.872 0.125; H 1.658 1.974 -0.216", "notes_on_the_results": {"doubts": ["In ωB97M-V, Co(allyl)⁺ at the neutral's structure is a mixture of spins (⟨S²⟩ is 1.21, against 0.75 for a pure doublet), and no energy is corrected for that."]}, "run_times": ["ωB97X-D3(BJ) relaxations of a neutral species, with its vibrations, and its single points in four functionals and with spin–orbit coupling, and its ions at that structure, its Hartree–Fock orbitals and its dipole in small fields, in PySCF (9 atoms): 1,462 s on 4 vCPUs (AMD EPYC).", "ωB97X-D3(BJ) single points of a neutral and its cation, with the neutral's Hartree–Fock orbitals and G0W0 levels, in PySCF (9 atoms): 80 s on 4 vCPUs (AMD EPYC)."]}